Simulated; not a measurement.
{"formula": "CaPtGe2", "space_group": "Immm", "property": "barrier to an atom's migration", "of": {"atom": "Ca", "mechanism": "vacancy", "path": "the easiest"}, "method": {"name": "r²SCAN in a supercell, on paths from nudged elastic bands in the learned potential PET-MAD", "program": "The DFT code, with UPET 0.3.1 and ASE 3.30 for the paths", "known_error": ""}, "notes": ["The barrier is the least energy, above the lowest form of one isolated vacancy, at which the hops that were found join into an endless path. The energy to make the vacancy, its binding to other defects, and zero-point motion are left out.", "The supercell has 128 atoms and repeats every 12.5 Å, with the crystal's lattice held. The vacancy is neutral, since the crystal is a metal.", "The potential's own figures and the size corrections come from structures that the learned potential PET-MAD relaxed and DFT didn't. The potential was trained on r²SCAN.", "Only hops between Ca's own sites were tried, though in an alloy a path through another element's may be lower.", "Each energy has its own size correction, for the strain between the defect and its periodic copies, which the potential finds in a cell of 256 atoms.", "The limiting hop is that of DFT's path, and needn't be the one that sets the potential's own barrier.", "An element's sites are numbered in the order in which the structure lists them.", "The search follows a limited number of forms and hops, and can miss a lower path.", "Fixed settings of the search for hops, unless a run says otherwise: BFGS relaxes the defect's forms to 0.015 eV/Å or for 150 steps, whichever comes first. Each hop is first relaxed halfway along, in up to 5 of the roomiest ways past the atoms in between. Only hops that may bear on a barrier, and a few more, get a band, by one of those ways. Another way gets one only if its middle lies below that band's top, so a lower way can be missed. A band starts with 5 to 9 images between its ends, and has springs of 1 eV/Å² and the improved tangent. FIRE moves it to 0.3 eV/Å or for 25 steps, and then, with its top image climbing and looser limits for the others, to 0.04 eV/Å or for 80 steps. A band that passes a resting place is split there. A top image that hasn't settled is then moved on its own, by BFGS. A hop is given up if its ends relax to other places, if over 0.12 eV/Å is left on its top image, or if an atom jumps over 2.2 Å between images. In a larger cell BFGS relaxes each form and saddle to 0.01 eV/Å or for 110 steps, with a saddle kept from moving along its unstable mode, or along its band if none is found. It counts as lost there if its fastest atom's distance to one of its 4 nearest neighbours changes by over 0.3 Å. Any band still running 120 minutes into the search is stopped, and so is any relaxation at 180 minutes.", "Fixed settings of the denser bands in PET-MAD: up to 12 hops that still have no saddle, and may decide the easiest path or the barrier that was asked for, get such bands from two starts, and keep the lower. Those have 7 to 35 images between their ends, whatever number the run has set, and springs of 5 eV/Å². FIRE moves them whole for up to 250 steps, and only then do their top images climb, by BFGS. They are given up 220 minutes into the search, and in this potential the search's other two limits on time are 180 minutes longer than usual.", "Fixed settings of DFT's correction of a hop: it takes up to 10 quasi-Newton steps, which start from the potential's force constants and move no atom over 0.2 Å. They end once the next is predicted to change the energy by under 0.02 eV, or 0.06 after the last that is allowed, and that change is added. A saddle whose first forces reach 0.15 eV/Å (rms) is also tested by a step off it, if any step is left.", "The values leave out spin–orbit coupling."], "caution": "The crystal's structure or ground state is in some doubt; see the notes after the results.", "structure": {"cell": {"a": 4.417, "b": 8.851, "c": 16.109}, "sites": [["Ca", "4g", 0, 0.247, 0], ["Ca", "4i", 0, 0, 0.2028], ["Pt", "8l", 0, 0.2505, 0.3517], ["Ge", "4i", 0, 0, 0.4229], ["Ge", "4j", 0.5, 0, 0.0748], ["Ge", "8l", 0, 0.3511, 0.1974]], "relaxed_in": "r²SCAN", "starting_structure": "a calculated one from the Materials Project"}, "values": {"barrier_eV": 2.38, "path_crosses_the_crystal": "along b", "hops_calculated_in_DFT": [{"between": "Ca2 and Ca1", "length_Å": 3.93, "direction": "in the bc plane", "saddle_above_the_lowest_form_eV": 2.35}, {"between": "Ca1 and Ca1", "length_Å": 4.48, "direction": "along b", "saddle_above_the_lowest_form_eV": 2.38}], "neighbours_of_the_moving_atom": {"at_the_limiting_saddle": "6 Ge at 2.97 to 3.27 Å, 2 more Ge at 3.49 Å and 8 Pt at 3.87 to 4.05 Å", "nearest_other_atom_there": "Ca at 5.01 Å", "nearest_Ge_there_had_they_not_moved": "2.47 to 3.32 Å", "nearest_Ge_when_it_is_on_its_lattice_site": "10 at 3.31 to 3.38 Å"}, "size_correction_in_the_barrier_eV": -0.01, "by_the_learned_potential_alone": {"barrier_eV": 2.06, "energies_along_the_limiting_hop_without_size_correction_eV": [0.71, 0.87, 1.25, 1.69, 1.95, 2.04, 1.96, 1.7, 1.26, 0.87, 0.71], "limiting_hop_bows_by_Å": 0.1}}, "ground_state": {"method": "r²SCAN", "program": "dft", "energy_above_hull_meV_per_atom": 0, "magnetic_order": "none"}, "notes_on_the_results": {"notes": ["As the potential relaxes it, without DFT, the vacancy is lowest at Ca2. It is 0.74 eV higher at Ca1.", "On the potential's vacancy and saddle, r²SCAN found forces of 0.09 eV/Å (rms). Relaxing them in r²SCAN moved atoms by up to 0.23 Å. That took 2 steps for the vacancy and 1 step for the saddle.", "Of 11 candidate hops, the potential has a finished band for 6. The search dropped 3 of the 11 beforehand, for lying over about 5 eV halfway or for sliding to another resting place. With no correction for the cell's size, it has the limiting hop's top at 2.04 eV. The lowest hops that this calculation left to the potential are one from Ca1 to Ca1, of 4.37 Å along b, with its top at 2.92 eV; one from Ca2 to Ca2, of 5.17 Å, at 3.09 eV; one from Ca2 to Ca2, of 4.42 Å along a, at 3.11 eV. Those with no finished band include one from Ca2 to Ca1, of 5.73 Å, whose roughly relaxed middle lies at 4.18 eV.", "Joining hops into one network in all three directions takes 3.69 eV, by a calculation that rests partly on structures which only the potential relaxed.", "In the supercell the potential has 2.06 eV for the saddle that limits its own easiest path, and on the same structures, with no atom moved, a second potential, PET-OMat, has 2.04 eV.", "The remaining notes are on the crystal's structure and ground state.", "Learned potentials relaxed some other structures of this formula and put them higher, and DFT didn't calculate them, so one may still be lower."]}, "run_times": {"this_property": ["The learned potential PET-MAD, relaxations and nudged elastic bands for a vacancy's hops, then single points of the smaller cell in PET-OMat (127 atoms, at least 6 paths, minima and saddles relaxed again with 255 atoms): 18 min on 16 vCPUs (AMD EPYC).", "The learned potential PET-MAD, finite-difference Hessian to precondition DFT's steps, 3 runs (127 atoms): 2.2 to 2.4 min each on 4 vCPUs (Intel Xeon), summing to 6.9 min.", "r²SCAN single point, 7 runs (127 atoms, 32 k-points): 3.5 to 9.3 min each on 16 vCPUs, summing to 36 min.", "Together these used 15 vCPU-hours."]}}